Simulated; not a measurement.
{"formula": "La11Rh4Ga9", "space_group": "Cmmm", "property": "Bader charges", "method": {"name": "r²SCAN, with Bader's analysis of the density", "program": "our DFT code", "known_error": "In our tests on over 100 crystals, our DFT code's and VASP's mean charges of an element differed by 0.01 e in the median, and by about 0.3 e at most, in perchlorates, where our DFT code's match a calculation with all the electrons."}, "notes": ["Sites are numbered by element in the order of the structure's list, and are given only where an element's atoms differ by 0.05 e or more.", "A Bader charge is not an oxidation state: in a salt it's usually smaller, and in an alloy it also counts how the atoms share the space.", "Our own script averages the atoms' charges, and gives any maximum of the density on a bond between two like atoms of a non-metal or metalloid to those atoms.", "Electrons between the atoms, as in an electride, count as an atom's unless the density has a maximum there."], "values": {"mean_charges_e": {"La": 1.24, "Rh": -1.3, "Ga": -0.94}, "charges_of_unlike_sites_e": {"La1": 1.21, "La2": 1.35, "La3": 1.14, "La4": 1.35, "La5": 1.19, "Ga1": -0.82, "Ga2": -0.97, "Ga3": -0.93}, "mean_basin_volumes_Å3": {"La": 23.6, "Rh": 23.4, "Ga": 27.1}}, "structure": {"cell": {"a": 14.386, "b": 21.518, "c": 3.858}, "sites": [["La", "2a", 0, 0, 0], ["La", "4g", 0.3104, 0, 0], ["La", "4i", 0, 0.1667, 0], ["La", "4i", 0, 0.3754, 0], ["La", "8p", 0.2409, 0.173, 0], ["Rh", "8q", 0.1624, 0.3957, 0.5], ["Ga", "2c", 0.5, 0, 0.5], ["Ga", "8q", 0.0958, 0.2698, 0.5], ["Ga", "8q", 0.1521, 0.067, 0.5]], "relaxed_in": "r²SCAN", "starting_structure": "a calculated one from the Alexandria database"}, "ground_state": {"method": "r²SCAN", "program": "our DFT code", "energy_above_hull_meV_per_atom": 41, "magnetic_order": "none"}, "run_times": {"this_property": ["Our DFT code, r²SCAN single point with Bader charges (24 atoms, 168 k-points): 65 s on 16 vCPUs (Intel Xeon)."]}}